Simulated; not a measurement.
{"formula": "CoMnS4", "space_group": "P2_1/c", "property": "plasma frequency and Fermi velocity", "method": {"name": "r²SCAN", "program": "The DFT code and BoltzTraP2 26.3.1", "known_error": "In our tests on 28 metals, its plasma frequencies missed the measured ones by 13% in the median and were mostly too high, most of all in the magnets Fe and FeSn, at 1.7 and 2.6 times the measured."}, "notes": ["BoltzTraP2 interpolated the bands from 2420 irreducible k-points. The sums over the Fermi surface are at 300 K, without spin–orbit coupling. The plasma frequency is Drude's, unscreened. All electrons are taken to have one mean free path λ, which isn't calculated. Correlations that make electrons heavier are left out.", "These are the figures of the magnetic order that is given, and can change much with that order.", "The remaining notes are on the crystal's structure and ground state.", "Without a U, r²SCAN can turn an insulating sulfide or selenide with moments into a metal, as r²SCAN did GaV₄S₈ in our tests, though most such metals had no gap in HSE06 either.", "r²SCAN can give a metal moments that are too large, or that the real one lacks, and can choose the wrong order."], "caution": "Some of these results are doubtful; see the notes after them.", "structure": {"cell": {"a": 6.461, "b": 4.56, "c": 6.512, "beta": 116.78}, "sites": [["Co", "2a", 0, 0, 0], ["Mn", "2d", 0.5, 0, 0.5], ["S", "4e", 0.1936, 0.1962, 0.8124], ["S", "4e", 0.3139, 0.691, 0.1915]], "relaxed_in": "r²SCAN", "starting_structure": "a calculated one from the Alexandria database"}, "values": {"plasma_frequency_eV": 1.13, "rms_fermi_velocity_1e5_m_per_s": 2.05, "resistivity_times_mean_free_path_1e-16_ohm_m2": 87.3, "lowest_plasma_frequency_eV": 0.94, "highest_plasma_frequency_eV": 1.38, "resistivity_times_mean_free_path_along_best_axis_1e-16_ohm_m2": 63.4, "resistivity_times_mean_free_path_along_worst_axis_1e-16_ohm_m2": 113, "spin_polarisation_of_current_percent": 100}, "ground_state": {"method": "r²SCAN", "program": "dft", "energy_above_hull_meV_per_atom": 112, "magnetic_order": "ferrimagnetic"}, "notes_on_the_results": {"notes": ["The plasma frequency is 1.38 eV along b, 1.02 at 7° from a and 0.94 at 7° from the normal to the ab plane, with a root mean square of 1.13.", "The resistivity times λ is 63.4 × 10⁻¹⁶ Ω m² along b, 103 at 13° from the normal to the ab plane and 113 at 13° from a, with a harmonic mean of 87.3.", "The mean plasma frequency is 1.13 eV for the spin of the positive moments and 0.00 eV for the spin of the negative moments, which add in squares. In these sums the two spins have 0.17 and 0.00 states per eV and atom. With one relaxation time, the current's spin polarisation is 100%, in favour of the spin of the positive moments.", "In this method it has few carriers, whose number rests on a slight overlap of the bands, so these figures are only rough."]}, "run_times": {"this_property": ["r²SCAN single point with band energies, 11 runs (12 atoms, 576 k-points, spin-polarised): from 29 s (bands at 129 k-points) to 51 s (bands at 605 k-points) on 16 vCPUs (AMD EPYC), summing to 7.6 min.", "BoltzTraP2, band interpolation and Boltzmann transport, 4 runs (12 atoms, 7 bands): from 5 s (129 irreducible k-points) to 40 s (2,420 irreducible k-points) on 4 vCPUs (AMD EPYC), summing to 56 s.", "Together these used 2.1 vCPU-hours."]}}